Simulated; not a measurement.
{"formula": "Ba2IrTaO6", "space_group": "Fm-3m", "property": "orbital make-up of the electronic states", "method": {"name": "r²SCAN, with Löwdin's projections of the states", "program": "our DFT code", "known_error": "In our tests on 61 crystals, our DFT code and VASP agreed within 0.05 eV on a centre and 1 point on a share nine times in ten, but another choice of orbitals often changes a share by 10 to 60% of itself, and typically moves a centre by 0.1 eV, or by 0.3 for an early metal's d and 0.7 for a metal's p."}, "notes": ["Our DFT code projects the states on free atoms' orbitals, made orthogonal by Löwdin's method, and our own script averages over energy, so counts and shares are approximate.", "A shell's centre is the mean energy of the middle 80% of its filled states, over all its element's atoms, and its marks are the means around their 10% and 90% points. Its count includes its share of the bonds, so a formally empty shell has one too.", "What a shell has below the lowest energy that is counted, as in the 2s bands of N, O and F, is left out, so its count can be short.", "Energies are from the valence-band top, and states are counted down to −12 eV, or −17 for Ba 5p. A shell may have gaps between its marks, so its centre is a mean and needn't be a level. Weight in a distant band can pull a mark far out, and the centre too.", "The shares of the highest filled and the lowest empty state are means over any states that are degenerate with them. Those within 0.3 eV can differ, since a flatter band nearby can outweigh that state.", "The rest of the states lies in shells that aren't named, such as most elements' outer s, or in no orbital, as between the atoms. Most metals' empty p shells aren't projected on, so their neighbours' counts and shares take in part of that weight.", "The empty d shell of Ba is projected on for the shares, and not for the counts.", "The d shell of Ba is wide enough to take in part of the neighbours' states, so its weight in the filled states can be too high.", "These states are calculated without spin–orbit coupling, which would split Ba 5p, Ir 5d and Ta 5d.", "The remaining notes are on the crystal's structure and ground state.", "In our tests on compounds of Rh, Ir, Pd, Pt or Au with oxygen or a halogen, the gap in r²SCAN was typically 30 to 50% narrower than HSE06's, which may itself be too wide.", "With spin–orbit coupling a gap in r²SCAN is usually too narrow, so it needn't be nearer the real one than the gap without."], "values": {"filled_shells": {"Ba 5p": {"electrons_per_atom": 5.9, "centre_eV": -12.14, "lower_mark_eV": -12.5, "upper_mark_eV": -10.3}, "Ir 5d": {"electrons_per_atom": 7.0, "centre_eV": -2.75, "lower_mark_eV": -6.6, "upper_mark_eV": -0.2}, "Ta 5d": {"electrons_per_atom": 2.5, "centre_eV": -5.3, "lower_mark_eV": -7.2, "upper_mark_eV": -2.2}, "O 2p": {"electrons_per_atom": 5.0, "centre_eV": -4.2, "lower_mark_eV": -6.7, "upper_mark_eV": -2.1}}, "shares_within_0.3_eV_of_the_valence_band_top_percent": {"Ir 5d": 60, "O 2p": 38, "Ba 5d": 1, "the rest": 1}, "shares_within_0.3_eV_of_the_conduction_band_bottom_percent": {"Ir 5d": 60, "Ta 5d": 15, "O 2p": 12, "the rest": 14}, "shares_of_the_highest_filled_state_percent": {"Ir 5d": 59, "O 2p": 40, "Ba 5d": 1, "the rest": 1}, "shares_of_the_lowest_empty_state_percent": {"Ir 5d": 61, "Ta 5d": 17, "O 2p": 8, "Ba 5d": 1, "the rest": 13}}, "structure": {"cell": {"a": 8.116}, "sites": [["Ba", "8c", 0.25, 0.25, 0.25], ["Ir", "4a", 0, 0, 0], ["Ta", "4b", 0.5, 0.5, 0.5], ["O", "24e", 0.255, 0, 0]], "relaxed_in": "r²SCAN", "starting_structure": "a calculated one from the Alexandria database"}, "ground_state": {"method": "r²SCAN", "program": "our DFT code", "energy_above_hull_meV_per_atom": 16, "magnetic_order": "none"}, "notes_on_the_results": {"notes": ["The highest energy at which Ba 5p holds most of the states is −11.81 eV, and the next band begins 4.00 eV above that."]}, "run_times": {"this_property": ["Our DFT code, r²SCAN single point with density of states, 2 runs (10 atoms, 6×6×6 k-mesh, 12×12×12 k-mesh for the density of states): 5 to 6 s each on 16 vCPUs (AMD EPYC).", "Of these, the runs added for the analysis of the shells (methods run: r²SCAN) used 80 vCPU-seconds.", "Of these, the runs added for the analysis of the band edges (methods run: r²SCAN) used 96 vCPU-seconds.", "A calculation may also rest on runs that weren't added for it."]}}